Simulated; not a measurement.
{"formula": "SrAu4Ge2", "space_group": "C2/m", "property": "Bader charges", "method": {"name": "r²SCAN, with Bader's analysis of the density", "program": "our DFT code", "known_error": "In our tests on over 100 crystals, our DFT code's and VASP's mean charges of an element differed by 0.01 e in the median, and by about 0.3 e at most, in perchlorates, where our DFT code's match a calculation with all the electrons."}, "notes": ["A Bader charge is not an oxidation state: in a salt it's usually smaller, and in an alloy it also counts how the atoms share the space.", "Our own script averages the atoms' charges, and gives any maximum of the density on a bond between two like atoms of a non-metal or metalloid to those atoms.", "Electrons between the atoms, as in an electride, count as an atom's unless the density has a maximum there.", "The values leave out spin–orbit coupling."], "values": {"mean_charges_e": {"Sr": 1.48, "Au": -0.48, "Ge": 0.21}, "mean_basin_volumes_Å3": {"Sr": 18.1, "Au": 24.2, "Ge": 17.9}}, "structure": {"cell": {"a": 7.334, "b": 6.252, "c": 6.827, "beta": 105.66}, "sites": [["Sr", "2a", 0, 0, 0], ["Au", "8j", 0.1657, 0.2377, 0.6659], ["Ge", "4i", 0.4599, 0, 0.7999]], "relaxed_in": "r²SCAN", "starting_structure": "a calculated one from the Alexandria database"}, "ground_state": {"method": "r²SCAN", "program": "our DFT code", "energy_above_hull_meV_per_atom": 36, "magnetic_order": "none"}, "run_times": {"this_property": ["Our DFT code, r²SCAN single point with Bader charges (7 atoms, 600 k-points): 12 s on 16 vCPUs (AMD EPYC)."]}}